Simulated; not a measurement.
{"formula": "YBiMg2O6", "space_group": "R3", "property": "Raman spectrum", "method": {"name": "harmonic modes at Γ, from force constants, Born charges and Raman tensors by perturbation theory in r²SCAN, with Placzek's formula for a powder's areas at 532 nm and 300 K, off resonance", "program": "The DFT code, with our own scripts for the modes, their symmetries and their areas", "known_error": "In our tests on 40 insulators, half of 110 measured Raman lines were met within 1.4%, and nine in ten within 7%; the line of largest area was the one that is measured strongest in 8 of 10 crystals (whose spectra we took from memory), and no efficiency was set against a measured one."}, "notes": ["Strongest means of largest area. Widths aren't calculated, and a narrow line may stand taller.", "Only a few kinds of bond are examined in naming a mode's motion, so it may also stretch others.", "The vibrations are calculated without spin–orbit coupling, which can shift them with such heavy atoms.", "Stability away from Γ wasn't calculated.", "The remaining notes are on the crystal's structure and ground state.", "The gap in r²SCAN is typically 20 to 30% too narrow, by our tests."], "caution": "Some of these results are doubtful; see the notes after them.", "values": {"lines_allowed_by_symmetry": 18, "strongest_line_cm-1": 621, "strongest_line_percent_of_area": 44, "strongest_line_efficiency_1e-9_per_cm_per_sr": 890, "total_efficiency_1e-9_per_cm_per_sr": 2000, "lines": [{"frequency_cm-1": 166, "symmetry": "A", "area_percent_of_strongest": 2, "kinetic_energy_and_motion": "Y 58%, Bi 25%"}, {"frequency_cm-1": 188, "symmetry": "E", "area_percent_of_strongest": 2, "kinetic_energy_and_motion": "Y 59%, Bi 30%"}, {"frequency_cm-1": 227, "symmetry": "A", "area_percent_of_strongest": 19, "kinetic_energy_and_motion": "O 51%, Mg 22%"}, {"frequency_cm-1": 252, "symmetry": "E", "area_percent_of_strongest": 6, "kinetic_energy_and_motion": "O 69%, Mg 23%; stretches Mg–O"}, {"frequency_cm-1": 269, "symmetry": "E", "area_percent_of_strongest": 4, "kinetic_energy_and_motion": "O 67%, Mg 21%"}, {"frequency_cm-1": 295, "symmetry": "E", "area_percent_of_strongest": "<1", "kinetic_energy_and_motion": "O 53%, Mg 34%"}, {"frequency_cm-1": 299, "symmetry": "A", "area_percent_of_strongest": 10, "kinetic_energy_and_motion": "Mg 74%, O 24%; stretches Mg–O"}, {"frequency_cm-1": 340, "symmetry": "A", "area_percent_of_strongest": 13, "kinetic_energy_and_motion": "Mg 55%, O 37%; stretches Mg–O"}, {"frequency_cm-1": 360, "symmetry": "E", "area_percent_of_strongest": 8, "kinetic_energy_and_motion": "Mg 54%, O 42%"}, {"frequency_cm-1": 379, "symmetry": "A", "area_percent_of_strongest": 10, "kinetic_energy_and_motion": "O 81%"}, {"frequency_cm-1": 396, "symmetry": "E", "area_percent_of_strongest": 9, "kinetic_energy_and_motion": "O 67%, Mg 32%; stretches Mg–O"}, {"frequency_cm-1": 422, "symmetry": "A", "area_percent_of_strongest": 3, "kinetic_energy_and_motion": "O 93%; stretches Mg–O"}, {"frequency_cm-1": 449, "symmetry": "E", "area_percent_of_strongest": 6, "kinetic_energy_and_motion": "O 81%, Mg 18%; stretches Mg–O and Bi–O"}, {"frequency_cm-1": 482, "symmetry": "A", "area_percent_of_strongest": 20, "kinetic_energy_and_motion": "O 91%; stretches Bi–O"}, {"frequency_cm-1": 503, "symmetry": "E", "area_percent_of_strongest": 8, "kinetic_energy_and_motion": "O 97%; stretches Bi–O"}, {"frequency_cm-1": 550, "symmetry": "A", "area_percent_of_strongest": 2, "kinetic_energy_and_motion": "O 98%; stretches Mg–O"}, {"frequency_cm-1": 568, "symmetry": "E", "area_percent_of_strongest": 5, "kinetic_energy_and_motion": "O 97%; stretches Bi–O and Mg–O"}, {"frequency_cm-1": 621, "symmetry": "A", "area_percent_of_strongest": 100, "kinetic_energy_and_motion": "O 100%; stretches Bi–O"}], "optical_modes_by_where_symmetry_allows_them": {"Raman and infrared": "9A + 9E"}, "mean_electronic_permittivity": 4.19}, "structure": {"cell": {"a": 5.406, "c": 14.452}, "sites": [["Y", "3a", 0, 0, 0], ["Bi", "3a", 0, 0, 0.4885], ["Mg", "3a", 0, 0, 0.2814], ["Mg", "3a", 0, 0, 0.7844], ["O", "9b", 0.0056, 0.3105, 0.884], ["O", "9b", 0.028, 0.635, 0.0545]], "relaxed_in": "r²SCAN", "starting_structure": "a calculated one from the Alexandria database"}, "ground_state": {"method": "r²SCAN", "program": "dft", "energy_above_hull_meV_per_atom": 25, "magnetic_order": "none"}, "notes_on_the_results": {"notes": ["In the vibration at 621 cm⁻¹, with the largest move of an atom taken as 0.1 Å, the first-order changes of length include −0.01 to +0.05 Å for Mg–O (2.03 to 2.20 Å long, and changing most at 2.07), −0.09 to −0.07 Å for Bi–O (2.10 to 2.14 Å long, and changing most at 2.14) and +0.06 to +0.08 Å for Y–O (2.20 to 2.36 Å long, and changing most at 2.20).", "For the three strongest lines, the sites with at least 15% of the kinetic energy are: O2 (62%) and O1 (38%) in the A line at 621 cm⁻¹; O1 (60%) and O2 (31%) in the A line at 482 cm⁻¹; O1 (29%), O2 (22%) and Mg2 (21%) in the A line at 227 cm⁻¹. An element's sites are numbered in the structure's order.", "With a least direct gap of only 2.55 eV in r²SCAN, the Raman strengths are rough, and in our test a gap of 1.2 eV gave ZnO the wrong strongest line. They grow fast as a gap narrows, so any error in the gap shows in them, and a laser of 2.33 eV that is near the real gap, or above it, gives other strengths, by resonance.", "Polar modes are given at their transverse frequencies, with only the Raman area that is scattered within about 15 cm⁻¹ of those. Their longitudinal and oblique waves scatter at other frequencies, up to 652 cm⁻¹, and are left out of the lines, the total and the shares."]}, "run_times": {"this_property": ["r²SCAN DFPT Γ-point phonons, permittivity and Born charges with their ground state (10 atoms, 5×5×5 k-mesh, further k-points of its own for the field's response): 26 s on 16 vCPUs (AMD EPYC).", "r²SCAN DFPT Raman tensors and χ⁽²⁾ with their ground state (10 atoms, 5×5×5 k-mesh, further k-points of its own for the field's response): 92 s on 16 vCPUs (AMD EPYC).", "Together these used 31 vCPU-minutes."]}}